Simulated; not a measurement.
{"formula": "Ba6As2PN", "space_group": "P2_1/c", "property": "orbital make-up of the electronic states", "method": {"name": "r²SCAN+rVV10, with Löwdin's projections of the states", "program": "our DFT code", "known_error": "In our tests on 61 crystals, our DFT code and VASP agreed within 0.05 eV on a centre and 1 point on a share nine times in ten, but another choice of orbitals often changes a share by 10 to 60% of itself, and typically moves a centre by 0.1 eV, or by 0.3 for an early metal's d and 0.7 for a metal's p."}, "notes": ["Our DFT code projects the states on free atoms' orbitals, made orthogonal by Löwdin's method, and our own script averages over energy, so counts and shares are approximate.", "A shell's centre is the mean energy of the middle 80% of its filled states, over all its element's atoms, and its marks are the means around their 10% and 90% points. Its count includes its share of the bonds, so a formally empty shell has one too.", "What a shell has below the lowest energy that is counted, as in the 2s bands of N, O and F, is left out, so its count can be short.", "Energies are from the valence-band top, and states are counted down to −12 eV, or −17 for Ba 5p and As 4s. A shell may have gaps between its marks, so its centre is a mean and needn't be a level. Weight in a distant band can pull a mark far out, and the centre too.", "The shares of the highest filled and the lowest empty state are means over any states that are degenerate with them. Those within 0.3 eV can differ, since a flatter band nearby can outweigh that state.", "The rest of the states lies in shells that aren't named, such as most elements' outer s, or in no orbital, as between the atoms. At the lowest empty state it is so large that the named shells are a poor description. Most metals' empty p shells aren't projected on, so their neighbours' counts and shares take in part of that weight.", "The empty d shell of Ba is projected on for the shares, and not for the counts.", "The d shell of Ba is wide enough to take in part of the neighbours' states, so its weight in the filled states can be too high.", "These states are calculated without spin–orbit coupling, which would split Ba 5p."], "caution": "The crystal's structure or ground state is in some doubt; see the notes after the results.", "structure": {"cell": {"a": 7.675, "b": 8.227, "c": 13.433, "beta": 124.48}, "sites": [["Ba", "4e", 0.1498, 0.0526, 0.2667], ["Ba", "4e", 0.2643, 0.6768, 0.0571], ["Ba", "4e", 0.3901, 0.205, 0.0634], ["As", "4e", 0.2749, 0.0733, 0.75], ["P", "2a", 0, 0, 0], ["N", "2d", 0.5, 0, 0.5]], "relaxed_in": "r²SCAN+rVV10", "starting_structure": "a calculated one from the Alexandria database"}, "values": {"filled_shells": {"Ba 5p": {"electrons_per_atom": 6.0, "centre_eV": -13.2, "lower_mark_eV": -13.7, "upper_mark_eV": -12.5}, "As 4s": {"electrons_per_atom": 1.8, "centre_eV": -9.1, "lower_mark_eV": -10.0, "upper_mark_eV": -9.0}, "As 4p": {"electrons_per_atom": 4.8, "centre_eV": -1.15, "lower_mark_eV": -1.7, "upper_mark_eV": -0.7}, "P 3p": {"electrons_per_atom": 4.8, "centre_eV": -0.84, "lower_mark_eV": -1.7, "upper_mark_eV": -0.2}, "N 2p": {"electrons_per_atom": 4.8, "centre_eV": -0.8, "lower_mark_eV": -1.6, "upper_mark_eV": -0.2}}, "shares_within_0.3_eV_of_the_valence_band_top_percent": {"P 3p": 35, "N 2p": 35, "Ba 5d": 17, "As 4p": 6, "the rest": 7}, "shares_within_0.3_eV_of_the_conduction_band_bottom_percent": {"Ba 5d": 50, "As 4p": 7, "As 4s": 6, "P 3p": 1, "N 2p": 1, "the rest": 35}, "shares_of_the_highest_filled_state_percent": {"N 2p": 43, "P 3p": 40, "Ba 5d": 7, "the rest": 9}, "shares_of_the_lowest_empty_state_percent": {"Ba 5d": 33, "As 4s": 10, "As 4p": 6, "the rest": 51}}, "ground_state": {"method": "r²SCAN+rVV10", "program": "our DFT code", "energy_above_hull_meV_per_atom": 54, "magnetic_order": "none"}, "notes_on_the_results": {"notes": ["The highest energy at which Ba 5p holds most of the states is −12.66 eV, and the next band begins 1.65 eV above that.", "The remaining notes are on the crystal's structure and ground state.", "At its size, the gap in r²SCAN+rVV10 is typically 20 to 40% too narrow, by our tests, and can be under half the real one."]}, "run_times": {"this_property": ["Our DFT code, r²SCAN+rVV10 single point with density of states, 2 runs (20 atoms, 48 k-points, 280-point k-mesh for the density of states): 79 to 96 s each on 16 vCPUs (AMD EPYC).", "Of these, the runs added for the analysis of the shells (methods run: r²SCAN+rVV10) used 21 vCPU-minutes.", "Of these, the runs added for the analysis of the band edges (methods run: r²SCAN+rVV10) used 26 vCPU-minutes.", "A calculation may also rest on runs that weren't added for it."]}}